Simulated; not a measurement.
{"material": "Mo₀.₂₅W₀.₇₅Te₂ on WSe₂", "family": "stacked monolayers of transition-metal dichalcogenides", "design": {"first": "WSe2", "second": "Mo0.25W0.75Te2"}, "what": "The band offsets of one monolayer on another. The barrier for an electron is the second sheet's conduction edge less the first's, and for a hole the first's valence edge less the second's. Where a sheet's two faces are of different elements, the one named last faces the other sheet. A polar sheet's free structure may be given either way up. No sheet's stability was tested. Structures are Cartesian, in Å.", "method": "Each free sheet is relaxed in r²SCAN+rVV10 within its structure type, after a rough relaxation in PBEsol. Its band edges against the vacuum are HSE06's, with r²SCAN's shift by spin–orbit coupling. A slightly strained common cell, relaxed in r²SCAN+rVV10, adds the dipole that joining makes. It stands for a twisted or incommensurate stack, on which the spacing and binding depend. The sheets' mixing of states and screening of each other are left out, as are excitons, and an alloy is one ordered cell. All is in VASP, without spin polarisation.", "check_against_measurements": {"summary": "Five measured barriers for electrons, all between dichalcogenides of Mo, W or Pt, were missed by 0.07 eV on average, and the difference between two that share a sheet by 0.13 eV, against 0.29 for predicting no change. Three are differences of excitons' energies that neglect their binding, so are probably too small (Baranowski 2017, Catanzaro 2023, Zhao 2024), one is converted from a valence offset (Li 2021, with Goryca 2019's gaps), and the only one from tunnelling spectra was missed by 0.26 eV (Zhang 2025). No polar sheet, no sheet of Zr, Hf or Pd, and no gap or binding energy was checked.", "properties": {"barrier for electrons": {"bar": "missed, with only five measured junctions and four independent changes, where it asks for six of each (their error in a change was 0.13 eV, against 0.29 for predicting none)", "least_change_taken_as_resolved": "0.3 eV"}}, "failed": {"barrier for holes": "an error in a change of 1.12 eV, against a bar of 0.35 and 1.07 for predicting no change, mostly through three doubtful measurements among nine"}}, "warnings": ["The telluride alloy is in its prismatic form. Grown crystals with over about 8% of W are distorted semimetals instead (Rhodes et al., arXiv:1610.02480)."], "caution": "Some of these results are doubtful; see the notes after them.", "first": {"name": "WSe2", "formula": "WSe2", "structure_type": "trigonal prisms, like MoS₂", "edges_against_the_facing_vacuum_eV": {"r2SCAN": {"valence": -5.308, "conduction": -3.622}, "HSE06": {"valence": -5.493, "conduction": -3.472}, "HSE06_with_spin_orbit_shift": {"valence": -5.248, "conduction": -3.527}}, "edges_in_this_cell's_zone": ["K", "K"], "gap_eV": 1.72, "least_direct_gap_eV": 1.72, "vacuum_rise_from_far_to_facing_side_eV": -0.0, "before_relaxing": {"symbols": ["Se", "W", "Se"], "cell": [[3.3667, 0.0, 0.0], [-1.68335, 2.915648, 0.0], [0.0, 0.0, 17.362545]], "positions": [[-0.0, 1.943765, 7.0], [0.0, 0.0, 8.681272], [-0.0, 1.943765, 10.362545]]}, "relaxed": {"symbols": ["Se", "W", "Se"], "cell": [[3.304491, 0.0, 0.0], [-1.652245, 2.861773, 0.0], [0.0, 0.0, 17.333978]], "positions": [[-0.0, 1.907849, 7.0], [-0.0, 0.0, 8.666989], [-0.0, 1.907849, 10.333978]]}}, "second": {"name": "Mo0.25W0.75Te2", "formula": "MoW3Te8", "structure_type": "trigonal prisms, with the metals ordered in a 2×2 cell", "edges_against_the_facing_vacuum_eV": {"r2SCAN": {"valence": -4.885, "conduction": -3.723}, "HSE06": {"valence": -5.062, "conduction": -3.582}, "HSE06_with_spin_orbit_shift": {"valence": -4.825, "conduction": -3.601}}, "edges_in_this_cell's_zone": ["K", "K"], "gap_eV": 1.223, "least_direct_gap_eV": 1.223, "vacuum_rise_from_far_to_facing_side_eV": -0.0, "before_relaxing": {"symbols": ["Te", "Mo", "Te", "Te", "W", "Te", "Te", "W", "Te", "Te", "W", "Te"], "cell": [[7.1788, 0.0, 0.0], [-3.5894, 6.217023, 0.0], [0.0, 0.0, 17.58497]], "positions": [[0.0, 2.072341, 7.0], [0.0, 0.0, 8.792485], [0.0, 2.072341, 10.58497], [-1.7947, 5.180853, 7.0], [-1.7947, 3.108512, 8.792485], [-1.7947, 5.180853, 10.58497], [3.5894, 2.072341, 7.0], [3.5894, 0.0, 8.792485], [3.5894, 2.072341, 10.58497], [1.7947, 5.180853, 7.0], [1.7947, 3.108512, 8.792485], [1.7947, 5.180853, 10.58497]]}, "relaxed": {"symbols": ["Te", "Mo", "Te", "Te", "W", "Te", "Te", "W", "Te", "Te", "W", "Te"], "cell": [[7.085691, 0.0, 0.0], [-3.542846, 6.136389, 0.0], [0.0, 0.0, 17.596653]], "positions": [[-0.0, 2.044153, 7.0], [-0.0, 0.0, 8.798326], [-0.0, 2.044153, 10.596653], [-1.772557, 5.114312, 7.0], [-1.767593, 3.070406, 8.798326], [-1.772557, 5.114312, 10.596653], [3.542846, 2.045463, 7.002985], [-0.0, 6.131966, 8.798326], [3.542846, 2.045463, 10.593668], [1.772557, 5.114312, 7.0], [1.767593, 3.070406, 8.798326], [1.772557, 5.114312, 10.596653]]}}, "alignment": "type I, with both carriers lowest in Mo₀.₂₅W₀.₇₅Te₂", "barriers_from_first_into_second_eV": {"electron": -0.115, "hole": -0.382}, "stack": {"principal_strains": [[0.0151, 0.0151], [-0.0145, -0.0145]], "spacing_A": 3.722, "rigid_binding_meV_per_A2": 17.41, "rise_of_second_sheet_by_the_dipole_eV": -0.041, "before_relaxing": {"symbols": ["Se", "W", "Se", "Se", "W", "Se", "Se", "W", "Se", "Se", "W", "Se", "Se", "W", "Se", "Se", "W", "Se", "Se", "W", "Se", "Se", "W", "Se", "Se", "W", "Se", "Se", "W", "Se", "Se", "W", "Se", "Se", "W", "Se", "Se", "W", "Se", "Te", "Mo", "Te", "Te", "W", "Te", "Te", "W", "Te", "Te", "W", "Te", "Te", "Mo", "Te", "Te", "W", "Te", "Te", "W", "Te", "Te", "W", "Te", "Te", "Mo", "Te", "Te", "W", "Te", "Te", "W", "Te", "Te", "W", "Te"], "cell": [[12.09497, 0.0, 0.0], [6.047486, 10.474553, 0.0], [0.0, 0.0, 24.359631]], "positions": [[10.699398, 8.325927, 7.0], [9.303824, 9.668818, 8.666989], [10.699398, 8.325927, 10.333978], [13.955736, 7.520192, 7.0], [12.560162, 8.863083, 8.666989], [13.955736, 7.520192, 10.333978], [5.117104, 6.714457, 7.0], [15.8165, 8.057348, 8.666989], [5.117104, 6.714457, 10.333978], [8.373442, 5.908722, 7.0], [6.977868, 7.251614, 8.666989], [8.373442, 5.908722, 10.333978], [11.62978, 5.102987, 7.0], [10.234206, 6.445879, 8.666989], [11.62978, 5.102987, 10.333978], [2.791148, 4.297252, 7.0], [13.490544, 5.640144, 8.666989], [2.791148, 4.297252, 10.333978], [6.047486, 3.491518, 7.0], [4.651912, 4.834409, 8.666989], [6.047486, 3.491518, 10.333978], [9.303824, 2.685783, 7.0], [7.90825, 4.028674, 8.666989], [9.303824, 2.685783, 10.333978], [12.560162, 1.880048, 7.0], [11.164588, 3.222939, 8.666989], [12.560162, 1.880048, 10.333978], [3.72153, 1.074313, 7.0], [2.325956, 2.417205, 8.666989], [3.72153, 1.074313, 10.333978], [6.977868, 0.268578, 7.0], [5.582294, 1.61147, 8.666989], [6.977868, 0.268578, 10.333978], [16.281691, 9.937396, 7.0], [8.838632, 0.805735, 8.666989], [16.281691, 9.937396, 10.333978], [7.443059, 9.131662, 7.0], [0.0, 0.0, 8.666989], [7.443059, 9.131662, 10.333978], [11.397702, 5.408395, 17.359631], [12.40497, 7.153035, 15.561305], [11.397702, 5.408395, 13.762978], [11.397701, 1.914642, 17.359631], [12.400612, 3.661517, 15.561305], [11.397701, 1.914642, 13.762978], [8.373313, 7.153036, 17.356646], [9.383407, 1.919534, 15.561305], [8.373313, 7.153036, 13.765963], [8.372023, 3.661518, 17.359631], [9.383406, 5.403502, 15.561305], [8.372023, 3.661518, 13.762978], [5.350216, 1.916877, 17.359631], [6.357485, 3.661518, 15.561305], [5.350216, 1.916877, 13.762978], [11.397702, 8.897677, 17.359631], [6.353127, 0.17, 15.561305], [11.397702, 8.897677, 13.762978], [2.325828, 3.661518, 17.356646], [9.383407, 8.902569, 15.561305], [2.325828, 3.661518, 13.765963], [2.324537, 0.170001, 17.359631], [3.335921, 1.911984, 15.561305], [2.324537, 0.170001, 13.762978], [5.350217, 8.899912, 17.359631], [0.31, 0.17, 15.561305], [5.350217, 8.899912, 13.762978], [5.350216, 5.406159, 17.359631], [6.353127, 7.153035, 15.561305], [5.350216, 5.406159, 13.762978], [8.373313, 0.17, 17.356646], [3.335922, 5.411052, 15.561305], [8.373313, 0.17, 13.765963], [14.419508, 7.153036, 17.359631], [15.430892, 8.89502, 15.561305], [14.419508, 7.153036, 13.762978]]}, "relaxed": {"symbols": ["Se", "W", "Se", "Se", "W", "Se", "Se", "W", "Se", "Se", "W", "Se", "Se", "W", "Se", "Se", "W", "Se", "Se", "W", "Se", "Se", "W", "Se", "Se", "W", "Se", "Se", "W", "Se", "Se", "W", "Se", "Se", "W", "Se", "Se", "W", "Se", "Te", "Mo", "Te", "Te", "W", "Te", "Te", "W", "Te", "Te", "W", "Te", "Te", "Mo", "Te", "Te", "W", "Te", "Te", "W", "Te", "Te", "W", "Te", "Te", "Mo", "Te", "Te", "W", "Te", "Te", "W", "Te", "Te", "W", "Te"], "cell": [[12.09497, 0.0, 0.0], [6.047486, 10.474553, 0.0], [0.0, 0.0, 24.656408]], "positions": [[10.698599, 8.326587, 7.000511], [9.302174, 9.668906, 8.650078], [10.69625, 8.324469, 10.296141], [13.956602, 7.520466, 7.00019], [12.55885, 8.863755, 8.648195], [13.953511, 7.522567, 10.29335], [5.117157, 6.714878, 7.000263], [15.816664, 8.058996, 8.64935], [5.116743, 6.716366, 10.300129], [8.373046, 5.908615, 7.000489], [6.977528, 7.252094, 8.650426], [8.373538, 5.90477, 10.29948], [11.629561, 5.102064, 7.000015], [10.233586, 6.445102, 8.647945], [11.630945, 5.099788, 10.291551], [2.79159, 4.29705, 7.000054], [13.49097, 5.640362, 8.646894], [2.79431, 4.300232, 10.295825], [6.047585, 3.491668, 7.000559], [4.653335, 4.835418, 8.64927], [6.048912, 3.491978, 10.303735], [9.304169, 2.685584, 7.000334], [7.908674, 4.027537, 8.6498], [9.304974, 2.683398, 10.300999], [12.560467, 1.87971, 7.0], [11.165736, 3.220902, 8.648582], [12.563524, 1.88031, 10.298765], [3.721205, 1.074177, 7.000423], [2.326679, 2.416837, 8.649374], [3.722509, 1.075501, 10.301848], [6.977873, 0.268987, 7.000658], [5.581909, 1.612167, 8.650183], [6.974932, 0.269544, 10.301312], [16.281836, 9.937603, 7.000267], [8.838833, 0.805543, 8.650098], [16.279912, 9.938817, 10.301168], [7.442757, 9.131579, 7.000327], [0.000115, -0.000264, 8.650633], [7.442727, 9.130792, 10.301659], [11.398669, 5.409816, 17.656339], [12.405634, 7.153781, 15.840176], [11.396533, 5.41199, 14.025906], [11.398327, 1.913305, 17.655918], [12.399418, 3.661153, 15.838862], [11.39462, 1.914084, 14.019373], [8.373053, 7.153273, 17.652926], [9.382983, 1.920805, 15.838116], [8.373572, 7.155248, 14.022045], [8.370159, 3.661499, 17.656022], [9.381997, 5.403862, 15.839458], [8.367829, 3.663096, 14.01737], [5.350793, 1.918173, 17.655878], [6.357156, 3.661042, 15.838704], [5.351931, 1.917674, 14.015988], [11.398306, 8.896123, 17.656149], [6.35367, 0.170481, 15.839038], [11.402225, 8.899083, 14.021126], [2.325507, 3.661408, 17.653016], [9.384073, 8.903146, 15.837699], [2.324049, 3.658266, 14.025389], [2.322991, 0.169874, 17.655673], [3.336299, 1.91105, 15.838109], [2.32301, 0.170529, 14.017752], [5.350834, 8.901327, 17.655789], [0.309746, 0.169888, 15.837602], [5.351611, 8.899911, 14.017476], [5.35126, 5.404971, 17.656027], [6.352831, 7.15326, 15.837358], [5.35112, 5.40125, 14.018403], [8.37365, 0.169935, 17.652702], [3.336771, 5.410061, 15.840078], [8.374625, 0.170845, 14.021052], [14.417791, 7.153046, 17.656408], [15.432092, 8.894628, 15.838137], [14.4206, 7.150553, 14.024076]]}}, "notes_on_the_results": {"warnings": ["One barrier is too near zero for this method to settle the type of alignment."]}, "run_times": ["r²SCAN+rVV10 relaxation of a free sheet in VASP, on 10×10 k-points (3 atoms): 314 s on 16 vCPUs (Intel Xeon).", "r²SCAN and HSE06 bands of a free sheet in VASP, on 18×18 k-points (3 atoms): 209 s on 16 vCPUs (Intel Xeon).", "r²SCAN bands of a free sheet with spin–orbit coupling in VASP, on 36×36 k-points (3 atoms): 575 s on 16 vCPUs (AMD EPYC).", "r²SCAN+rVV10 relaxation of a free sheet in VASP, on 5×5 k-points (12 atoms): 1,601 s on 16 vCPUs (AMD EPYC).", "r²SCAN and HSE06 bands of a free sheet in VASP, on 6×6 k-points (12 atoms): 385 s on 60 vCPUs (Intel Xeon).", "r²SCAN bands of a free sheet with spin–orbit coupling in VASP, on 6×6 k-points (12 atoms): 180 s on 60 vCPUs (Intel Xeon).", "r²SCAN+rVV10 search for the stack's spacing in VASP, on 2×2 k-points (75 atoms): 1,955 s on 60 vCPUs (AMD EPYC).", "r²SCAN+rVV10 relaxation of the stack in VASP, on 2×2 k-points (75 atoms): 1,187 s on 60 vCPUs (AMD EPYC).", "r²SCAN+rVV10 energy and dipole of the stack in VASP, on 2×2 k-points (75 atoms): 836 s on 60 vCPUs (AMD EPYC).", "r²SCAN+rVV10 energy and dipole of the stack's lower sheet in VASP, on 2×2 k-points (39 atoms): 356 s on 60 vCPUs (AMD EPYC).", "r²SCAN+rVV10 energy and dipole of the stack's upper sheet in VASP, on 2×2 k-points (36 atoms): 285 s on 60 vCPUs (Intel Xeon)."]}